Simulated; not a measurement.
{"formula": "Mo(PO4)F", "space_group": "C2/m", "property": "phonon spectrum", "method": {"name": "harmonic phonons by finite displacements in r²SCAN+U", "program": "The DFT code for the forces and phonopy 4.13 for the interpolation, with our own scripts for the force constants and sums", "known_error": "In our tests of r²SCAN on magnetic insulators, mostly with a U, the highest optical frequency at Γ, without any longitudinal shift, was typically 1% from the measured one and at worst 35% (17 crystals), and the entropy, which lacks the spins' part, up to 22% too low (4)."}, "notes": ["The force constants are from frozen waves at 6 distinct wavevectors, on a superlattice that is at least 10 Å across. One further wave was calculated apart, and the interpolation doesn't use it.", "The LO–TO splitting is from Born charges and ε∞ found by perturbation theory with PBEsol+U, on the crystal as relaxed in PBEsol+U, with a U of 4.38 eV on Mo, so the longitudinal modes and the highest frequency are less sure than the rest.", "The optical frequencies at Γ are without the shift of the longitudinal modes.", "The sums over the modes are given whether or not the crystal survives to each temperature, and leave out anharmonicity, thermal expansion and the spins' part.", "An instability between the calculated wavevectors could be missed, as could a weak one to a uniform strain.", "The Debye temperature is that of a Debye spectrum with the same mean frequency, and can lie far from the usual one, which rests on the sound waves.", "Wavevectors q are in the reciprocal axes of the conventional cell.", "The remaining notes are on the crystal's structure and ground state.", "The gap in r²SCAN+U may be too narrow, but a U on Mo or W can also open a gap in a crystal that is really a metal.", "r²SCAN+U can choose the wrong magnetic order, or give one to a crystal that really has none."], "caution": "Some of these results are doubtful; see the notes after them.", "values": {"has_imaginary_modes": false, "highest_frequency_cm-1": 1232, "optical_frequencies_at_gamma_cm-1": [21, 105, 106, 113, 157, 178, 185, 209, 221, 228, 250, 274, 280, 324, 335, 364, 365, 391, 395, 398, 408, 408, 413, 453, 454, 558, 559, 584, 611, 629, 649, 957, 960, 973, 974, 1067, 1070, 1088, 1144], "highest_longitudinal_frequency_at_gamma_cm-1": 1230, "frequencies_at_zone_boundary_cm-1": {"q = (0, 0, 1/2)": [34, 44, 63, 68, 96, 107, 128, 138, 152, 192, 193, 211, 224, 259, 262, 314, 322, 350, 370, 376, 389, 400, 407, 411, 428, 428, 450, 470, 550, 566, 596, 615, 639, 652, 956, 961, 973, 974, 1066, 1073, 1087, 1232], "q = (1, 0, 1/2)": [58, 67, 95, 122, 139, 149, 151, 169, 185, 192, 221, 230, 247, 247, 260, 290, 332, 342, 356, 366, 367, 376, 398, 408, 409, 433, 439, 447, 562, 566, 594, 614, 634, 658, 958, 962, 1036, 1065, 1067, 1070, 1144, 1146], "q = (1/2, 1/2, 1/2)": [63, 84, 86, 144, 147, 158, 163, 174, 187, 194, 204, 222, 258, 269, 272, 293, 328, 331, 341, 350, 390, 392, 397, 416, 428, 431, 455, 469, 541, 541, 597, 612, 654, 654, 969, 970, 1027, 1052, 1063, 1080, 1152, 1174], "q = (1/2, 1/2, 0)": [69, 92, 108, 120, 153, 155, 163, 170, 172, 185, 198, 240, 256, 256, 290, 301, 332, 332, 346, 353, 391, 392, 401, 408, 427, 430, 455, 463, 536, 546, 604, 616, 645, 660, 969, 970, 1031, 1052, 1069, 1072, 1124, 1201], "q = (1, 0, 0)": [85, 93, 103, 127, 138, 145, 153, 176, 179, 197, 200, 208, 249, 258, 268, 270, 321, 357, 359, 365, 376, 379, 388, 405, 421, 424, 451, 453, 552, 575, 600, 609, 635, 649, 956, 964, 1036, 1062, 1066, 1069, 1121, 1173]}, "dispersion_cm-1": {"(ζ, 0, 0)": {"ζ = 0": [0, 0, 0, 21, 105, 106, 113, 157, 180, 185, 209, 221, 228, 250, 274, 311, 329, 335, 364, 391, 393, 395, 398, 408, 413, 417, 453, 484, 558, 559, 594, 611, 629, 649, 957, 960, 974, 1060, 1070, 1070, 1088, 1210], "ζ = 1/2*": [52, 66, 89, 109, 118, 134, 146, 155, 163, 164, 208, 217, 232, 260, 266, 296, 336, 343, 362, 370, 383, 391, 393, 410, 421, 423, 452, 460, 550, 574, 592, 613, 629, 653, 956, 960, 1013, 1058, 1071, 1075, 1094, 1193], "ζ = 1": [85, 93, 103, 127, 138, 145, 153, 176, 179, 197, 200, 208, 249, 258, 268, 270, 321, 357, 359, 365, 376, 379, 388, 405, 421, 424, 451, 453, 552, 575, 600, 609, 635, 649, 956, 964, 1036, 1062, 1066, 1069, 1121, 1173]}, "(0, ζ, 0)": {"ζ = 0": [0, 0, 0, 21, 106, 106, 113, 157, 178, 185, 210, 221, 228, 269, 274, 280, 324, 335, 364, 365, 395, 398, 408, 408, 413, 453, 454, 472, 559, 568, 584, 611, 629, 649, 957, 973, 974, 1067, 1070, 1088, 1144, 1166], "ζ = 1/2*": [75, 81, 120, 127, 136, 145, 167, 188, 193, 197, 205, 225, 251, 270, 275, 301, 321, 338, 338, 358, 386, 387, 397, 413, 427, 436, 453, 460, 527, 540, 599, 617, 650, 671, 974, 983, 1027, 1049, 1068, 1081, 1141, 1176], "ζ = 1": [85, 93, 103, 127, 138, 145, 153, 176, 179, 197, 200, 208, 249, 258, 268, 270, 321, 357, 359, 365, 376, 379, 388, 405, 421, 424, 451, 453, 552, 575, 600, 609, 635, 649, 956, 964, 1036, 1062, 1066, 1069, 1121, 1173]}, "(0, 0, ζ)": {"ζ = 0": [0, 0, 0, 21, 105, 106, 113, 157, 178, 185, 209, 221, 228, 250, 274, 298, 325, 335, 364, 382, 391, 395, 398, 408, 413, 453, 453, 486, 558, 559, 586, 611, 641, 649, 957, 960, 973, 974, 1070, 1070, 1088, 1226], "ζ = 1/4*": [17, 25, 45, 59, 100, 105, 121, 140, 173, 185, 209, 212, 222, 254, 265, 311, 327, 341, 366, 383, 390, 392, 398, 410, 422, 445, 451, 478, 552, 565, 590, 613, 640, 651, 957, 960, 973, 974, 1068, 1072, 1088, 1229], "ζ = 1/2": [34, 44, 63, 68, 96, 107, 128, 138, 152, 192, 193, 211, 224, 259, 262, 314, 322, 350, 370, 376, 389, 400, 407, 411, 428, 428, 450, 470, 550, 566, 596, 615, 639, 652, 956, 961, 973, 974, 1066, 1073, 1087, 1232]}}, "density_of_states": {"bin_width_cm-1": 100, "percent_of_modes": [6, 18, 13, 16, 13, 7, 8, 0, 0, 5, 9, 4, 0]}, "mean_frequency_cm-1": 467, "mean_frequency_by_element_cm-1": {"Mo": 254, "P": 645, "O": 510, "F": 329}, "debye_temperature_of_the_mean_frequency_K": 895, "widest_gap_cm-1": 284, "branch_groups": [{"branches": 28, "range_cm-1": [0, 495], "kinetic_energy_percent": {"O": 53, "F": 21, "Mo": 20}}, {"branches": 2, "range_cm-1": [524, 576], "kinetic_energy_percent": {"O": 49, "P": 43}}, {"branches": 2, "range_cm-1": [583, 619], "kinetic_energy_percent": {"O": 61, "P": 33}}, {"branches": 2, "range_cm-1": [628, 671], "kinetic_energy_percent": {"O": 59, "P": 34}}, {"branches": 8, "range_cm-1": [955, 1232], "kinetic_energy_percent": {"O": 73, "P": 26}}], "zero_point_energy_meV_per_atom": 86.8, "vibrational_free_energy_meV_per_atom": {"50 K": 87, "100 K": 85, "200 K": 77, "298 K": 63, "600 K": -13, "1000 K": -165}, "vibrational_entropy_J_per_K_mol_atoms": {"50 K": 1.1, "100 K": 4.1, "200 K": 10.9, "298 K": 16.9, "600 K": 30.6, "1000 K": 42.2}, "isochoric_heat_capacity_J_per_K_mol_atoms": {"50 K": 2.4, "100 K": 6.7, "200 K": 13.1, "298 K": 16.8, "600 K": 21.8, "1000 K": 23.7}, "isochoric_specific_heat_at_298_K_J_per_g_K": 0.561, "mean_on_site_force_constant_N_per_m": {"Mo": 507, "P": 975, "O": 358, "F": 138}, "rms_displacement_along_one_axis_at_298_K_Å": null, "rms_displacement_along_one_axis_at_0_K_Å": null, "rms_displacement_by_axis_at_298_K_Å": null}, "structure": {"cell": {"a": 8.286, "b": 6.354, "c": 7.863, "beta": 117.68}, "sites": [["Mo", "4i", 0.1833, 0, 0.2117], ["P", "4i", 0.3654, 0, 0.6941], ["O", "4i", 0.2188, 0, 0.4859], ["O", "4i", 0.444, 0, 0.2939], ["O", "8j", 0.1537, 0.3075, 0.1986], ["F", "4i", 0.0956, 0, 0.9131]], "relaxed_in": "r²SCAN+U (U = 2.7 eV on Mo)", "starting_structure": "a calculated one from the Alexandria database"}, "ground_state": {"method": "r²SCAN+U", "program": "dft", "energy_above_hull_meV_per_atom": 26, "magnetic_order": "antiferromagnetic"}, "notes_on_the_results": {"notes": ["No mode is imaginary at the wavevectors that were calculated. Between them the interpolation dips to 32i cm⁻¹ in a few modes, which is probably its own error. Calculated directly at q = (2/5, 0, −1/5), where it gave 32i, the lowest mode is 32 cm⁻¹. At its other dips, calculated directly, the lowest mode is 9 cm⁻¹ at q = (0, 0, 1/8).", "The zone's boundary is listed only where a wave doubles the cell. The softest mode there has 51% of its kinetic energy on O, 33% on Mo and 14% on P, and moves the atoms mostly along b. O moves furthest.", "The displacements are unsettled and may be far off, and the sums at 50 to 200 K are less sure than the rest, since they rest on the longest waves, which the interpolation makes too soft.", "The forces are those of its calculated antiferromagnetic order at 0 K.", "The dispersion's lines are in the reciprocal axes of the conventional cell, and run from Γ up to the wave that doubles the primitive cell. A point with * is interpolated, which is least sure for the lowest branches, and can make a real mode imaginary. At ζ = 0 the longitudinal modes have their shift for that direction. Here the interpolation may well make the lowest modes too soft.", "The remaining notes are on the crystal's structure and ground state.", "A U works against bonds between atoms of Mo or W, and favours moments in their place. In this crystal, atoms of Mo or W have moments, and their polyhedra share edges or faces. Not all such neighbours really bond. But if these do, their moments, their couplings and the gap may be false, and a form with shorter bonds may be more stable. An oxide may also seem much more stable than it is: of 36 with such moments, the U lowered the energy above the hull in 28, and by over 100 meV per atom in 11."]}, "run_times": {"this_property": ["r²SCAN+U single point, 136 runs (spin-polarised): from 16 s (14 atoms, 128 k-points) to 5.9 min (112 atoms, 32 k-points) on 16 vCPUs (AMD EPYC), summing to 2.5 h.", "PBEsol+U single point, 4 runs (14 atoms, spin-polarised): from 9 s (36 k-points, light settings) to 16 s (63 k-points) on 4 vCPUs (AMD EPYC), summing to 48 s.", "PBEsol+U single point (14 atoms, 245 k-points, spin-polarised): 18 s on 16 vCPUs (AMD EPYC).", "PBEsol+U search for the lowest filling of the orbitals, 2 runs (14 atoms, 16 k-points, spin-polarised, light settings): 7 to 34 s each on 4 vCPUs (AMD EPYC).", "PBEsol+U relaxation (14 atoms, 63 k-points, spin-polarised, 7 steps): 14 s on 16 vCPUs (AMD EPYC).", "PBEsol+U single point with band energies, 3 runs (14 atoms, 245 k-points, spin-polarised): from 17 s (bands at 65 k-points) to 25 s (bands at 122 k-points) on 16 vCPUs (AMD EPYC), summing to 59 s.", "PBEsol+U DFPT permittivity and Born charges with their ground state (14 atoms, 98 k-points, further k-points of its own for the field's response, spin-polarised): 49 s on 16 vCPUs (AMD EPYC).", "phonopy, phonon spectrum and thermal properties from given force constants (14 atoms): 21 s on 4 vCPUs (Intel Xeon).", "phonopy, phonon density of states from given force constants (14 atoms): 9 s on 4 vCPUs (Intel Xeon).", "phonopy, phonon dispersion from given force constants (14 atoms): 1 s on 4 vCPUs (Intel Xeon).", "Together these used 41 vCPU-hours."]}}